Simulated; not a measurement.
{"formula": "BeAlSiO4(OH)", "space_group": "P2_1/c", "property": "surface energy and band edges", "of": {"face": "(0 0 1)", "termination": "H, with half a plane of O at 0.45 Å, BeO (out of BeSiO2) at 0.68 Å, half a plane of Al at 1.07 Å, SiO (out of BeSiO2) at 1.46 Å, half a plane of O at 1.68 Å, O at 1.77 Å and H at 2.35 Å beneath it as cut"}, "method": {"name": "r²SCAN on a slab, with HSE06 for the band edges that are marked so", "program": "dft", "known_error": "In our tests on ten faces, ionisation energies were on average 0.4 eV off in HSE06 and 0.8 in r²SCAN, and up to 1.1 and 1.7 too low (MgO), and seven faces' affinities 0.3 and 0.4 eV off on average, and up to 0.9 and 1.2; the surface energy is untested."}, "notes": ["The band edges are the crystal's own, and leave out the face's states in the gap.", "The cut isn't flat, but goes round some atoms.", "The slab is bare and stoichiometric. A learned potential (PET-OMat) chose its cut and starting positions, from which r²SCAN relaxed it, with its middle held. A reconstruction may have been missed.", "The remaining notes are on the crystal's structure and ground state.", "The gap in r²SCAN is typically 20 to 30% too narrow, by our tests."], "caution": "Some of these results are doubtful; see the notes after them.", "structure": {"cell": {"a": 4.632, "b": 14.328, "c": 4.778, "beta": 100.26}, "sites": [["Be", "4e", 0.043, 0.1989, 0.3262], ["Al", "4e", 0.4574, 0.555, 0.2486], ["H", "4e", 0.512, 0.2043, 0.4783], ["Si", "4e", 0.0362, 0.6004, 0.6771], ["O", "4e", 0.0261, 0.7002, 0.8434], ["O", "4e", 0.1517, 0.6229, 0.3789], ["O", "4e", 0.2631, 0.5324, 0.8815], ["O", "4e", 0.2891, 0.0532, 0.8991], ["O", "4e", 0.3789, 0.168, 0.3418]], "relaxed_in": "r²SCAN", "starting_structure": "a measured one from the Crystallography Open Database", "slab": {"atoms": 180, "thickness_A": 23.5, "surface_cell": {"a": 4.63, "b": 14.33, "gamma": 90.0}}}, "values": {"surface_energy_J_per_m2": 1.89, "ionisation_energy_eV": 6.93, "electron_affinity_eV": 0.59, "ionisation_energy_hse06_eV": 7.78, "electron_affinity_hse06_eV": 0.26, "gap_at_face_eV": 3.76, "filled_surface_states_above_valence_top_eV": 0.75, "empty_surface_states_below_conduction_bottom_eV": 1.84, "tensile_surface_stress_averaged_over_directions_N_per_m": -0.3, "outer_atoms_move_out_from_slab_middle_A": {"H": -0.34}}, "ground_state": {"method": "r²SCAN", "program": "dft", "energy_above_hull_meV_per_atom": 0, "magnetic_order": "none"}, "notes_on_the_results": {"notes": ["Hydrogen atoms well under the face turn as it relaxes, so a thicker slab may have a lower surface energy, and a thinner slab gives 1.95 J/m².", "The face's states suggest that broken Si–O bonds are left dangling, and a face that rebonds can have a far lower energy and other band edges.", "The gap at the face isn't converged with thickness: a thinner slab's is at most 3.27 eV.", "The gap is wider than any in our tests, so the band edges may be off by more than in those.", "The cut breaks 6.0 Al–O (1.85 Å), 3.0 Be–O (1.67 Å) and 3.0 Si–O (1.64 Å) bonds per nm², besides 3.0 H···O (2.16 Å) hydrogen bonds, for the two new faces together.", "Another cut of this face gives 1.83 J/m²."]}, "run_times": {"this_property": ["The learned potential PET-OMat, first guess at the structure, which DFT may not use (36 atoms): 19 s on 4 vCPUs (AMD EPYC).", "The learned potential PET-OMat, screening and relaxations of candidate slabs, 5 runs: from 10 s (at most 128 atoms) to 19 min (at most 200 atoms, 6 faces) on 16 vCPUs (AMD EPYC), summing to 46 min.", "r²SCAN relaxation in a fixed cell, 8 runs (cell with vacuum): from 17 s (36 atoms, 16 k-points, 4 steps) to 2.7 min (180 atoms, 8 k-points, 11 steps) on 16 vCPUs, summing to 8.5 min.", "r²SCAN single point, 3 runs (36 atoms): from 14 s (9 k-points, cell with vacuum) to 35 s (25 k-points, cell with vacuum) on 4 vCPUs, summing to 71 s.", "r²SCAN single point, 12 runs: from 8 s (36 atoms, 64 k-points) to 1.9 min (216 atoms, 8 k-points, cell with vacuum) on 16 vCPUs (AMD EPYC), summing to 8.0 min.", "r²SCAN single point with band energies, 4 runs (cell with vacuum): from 55 s (72 atoms, 25 k-points, bands at 38 k-points) to 3.3 min (180 atoms, 10 k-points, bands at 18 k-points) on 16 vCPUs (AMD EPYC), summing to 9.1 min.", "r²SCAN single point with band energies, 2 runs (36 atoms, bands at 1 k-point): 10 s (16 k-points) and 13 s (24 k-points) on 4 vCPUs (AMD EPYC).", "HSE06 single point with band energies (36 atoms, 16 k-points, bands at 1 k-point): 14 s on 16 vCPUs (AMD EPYC).", "HSE06 single point, 4 runs (cell with vacuum): from 20 s (36 atoms, 9 k-points) to 86 s (108 atoms, 3 k-points) on 16 vCPUs (AMD EPYC), summing to 4.2 min.", "Together these used 20 vCPU-hours.", "These runs were for 4 cuts of its faces together."]}}